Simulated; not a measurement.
{"formula": "LaGeBi", "space_group": "Cmcm", "property": "optical response and colour of a metal", "method": {"name": "r²SCAN+rVV10", "program": "dft", "known_error": "In our tests on 21 metals, its reflectance near 633 nm missed the measured one by 4 percentage points in the median, but by 19 to 28 in copper, TiN and AuAl₂, and in an earlier test by 38 in VN."}, "notes": ["The spectrum is that of independent particles, without local fields or spin–orbit coupling. The free electrons' damping isn't calculated, but taken as 0.1 eV. The transitions between bands are smeared by 0.1 eV, and their lifetimes, which would smooth peaks and dips, are left out.", "A reflectance is a flat surface's at normal incidence, and the colour is that of its mirror reflection in daylight. They and ε are means over polarisations. The film is free-standing and has that mean ε, and the sunlight is AM1.5G. The sphere is far smaller than the wavelength, and a value for a range is a mean over photon energy. The dip is the lowest clear local minimum from 390 to 750 nm, and its place is only rough.", "r²SCAN+rVV10 misplaces the f levels of La, so the transitions from or to them are unreliable.", "The lowest plasmon is taken as the first energy at which ε₁ rises through zero with an ε₂ under 2, or under 5 if that zero is sharp. The strongest peak of energy loss can lie far higher. Over 8 eV ε₁ often grazes zero, so the plasmon can be many eV wide, and another zero could have counted. Its energy hasn't been tested against measurement."], "values": {"unscreened_plasma_energy_of_free_electrons_eV": 4.74, "least_unscreened_plasma_energy_over_polarisations_eV": 1.7, "polarisation_of_plasmon_and_onset": "along a", "lowest_plasmon_eV": 13.88, "interband_onset_eV": null, "reflectance_percent": {"450 nm": 49, "550 nm": 47, "633 nm": 50, "650 nm": 51}, "permittivity_at_633_nm": {"ε1": 2.6, "ε2": 14}, "dip_in_reflectance": {"wavelength_nm": 510, "reflectance_percent": 45}, "interband_ε2": {"0.5 eV": 44, "0.75 eV": 32, "1 eV": 25, "1.25 eV": 18, "1.5 eV": 14, "2 eV": 14, "3 eV": 15, "5 eV": 8.8}, "colour_CIELAB": {"L*": 75, "a*": 4, "b*": -1, "C*": 4}, "sunlight_absorbed_by_an_opaque_piece_percent": 42, "daylight_through_a_10_nm_film_percent": 31, "width_of_hyperbolic_range_eV": 0.61, "absorption_of_a_small_sphere_in_water_um2_per_um3": {"400 to 700 nm": 16, "700 to 1350 nm": 5.1}, "mean_interband_ε2_from_800_to_2500_nm": 25}, "structure": {"cell": {"a": 4.551, "b": 17.757, "c": 4.205}, "sites": [["La", "4c", 0, 0.0976, 0.25], ["Ge", "4c", 0, 0.4559, 0.25], ["Bi", "4c", 0, 0.7472, 0.25]], "relaxed_in": "r²SCAN+rVV10", "starting_structure": "a calculated one from the Alexandria database"}, "ground_state": {"method": "r²SCAN+rVV10", "program": "dft", "energy_above_hull_meV_per_atom": 26, "magnetic_order": "none"}, "notes_on_the_results": {"notes": ["The free electrons' plasma energy is 4.74 eV (6.1 along a, 1.7 along b and 5.3 along c). The plasmon is given for light polarised along a, where the crystal conducts best. That polarisation's ε₁ first rises through zero at 2.45 eV, but with an ε₂ of 12 that is too damped to count as a plasmon. The lowest zero that is sharp, or has little loss, is the plasmon at 13.88 eV.", "Up to 8 eV, the mean ε₂ of the transitions between bands has a local peak of 16 at 2.7 eV. For light polarised along a, the ε₂ of the transitions between bands is already over 1 at 0.3 eV, the lowest energy that is looked at, so no onset is given. A clear window, in which it stays under 1 just above the plasmon, is looked for only where the plasmon lies under 5 eV.", "At 633 nm, by axis, ε is −3.3 + 12i along a, 15 + 15i along b and −3.8 + 14i along c. Depending on the polarisation, it reflects 52% along a, 44% along b and 54% along c, a contrast of 10 points.", "The absorption of a small sphere of it in water has no strong, clear peak between 0.5 and 5 eV, but rises to 61 μm² per μm³ by 5 eV. The sphere's plasmon needs ε₁ near −3.5 and a small ε₂.", "From 0.45 eV to 1.06 eV the crystal is hyperbolic: ε₁ is negative for one polarisation and positive for another, and in both larger in size than ε₂. The loss matters least at 0.60 eV, where ε is −95 + 50i along a, 19 + 14i along b and −84 + 79i along c. Its lower end is set by the positive ε₁, and just beyond it ε is 13 + 14i along b. Its upper end is set by the positive ε₁, and just beyond it ε is 16 + 16i along b."]}, "run_times": {"this_property": ["r²SCAN+rVV10 single point with independent-particle optics (6 atoms, 360 k-points, 180-point k-mesh for the optics, 113 bands, k·p interpolation between the k-points): 2.2 min on 4 vCPUs (AMD EPYC)."]}}